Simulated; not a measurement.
{"series": "Ions by the loss of OtBu from SiMeₙ(OtBu), in the gas", "what_changes": "the number of Me ligands, n", "about": "These values are gathered from the members' own records, and the series may have further members that aren't given here. A pair of members is compared in the methods that have both. The methods disagree on it if two put it in opposite orders, each by more than any stated margin, and it's otherwise too close to tell if one is within that margin. Signs are counted likewise. A percentage is null where the mean size is within the margin. Agreement between methods doesn't show that they're right.", "quantities": [{"quantity": "the threshold at 0 K of dissociative attachment, with the electron on what is lost, in eV", "methods_and_checks": ["A threshold is the least energy that an electron has to bring for the parts at rest, with no barrier or resonance calculated, and a negative one means that the step gives out energy. Single points in PySCF, in a triple-zeta basis with diffuse functions (quadruple zeta for CCSD(T)), on ωB97X-D3(BJ) structures, with a shared spin–orbit shift and, unless the value is vertical, zero-point energy. A member may never have been made. Each ion has the lowest form that any start reached. Other isomers weren't searched for, and may lie lower. Thresholds of attachment aren't checked against measurements."], "members": [{"member": "e⁻ + Si(OtBu) → Si + OtBu⁻", "ωB97M-V": 2.85, "PBE0-D3(BJ)": 2.81, "r²SCAN-D4": 2.75, "B2GP-PLYP-D3(BJ)": 2.81, "CCSD(T)": 2.74}, {"member": "e⁻ + SiMe2(OtBu) → SiMe2 + OtBu⁻", "ωB97M-V": 1.89, "PBE0-D3(BJ)": 2.16, "r²SCAN-D4": 2.21, "B2GP-PLYP-D3(BJ)": 2.08, "CCSD(T)": 1.96}, {"member": "e⁻ + SiMe3(OtBu) → SiMe3 + OtBu⁻", "ωB97M-V": 3.35, "PBE0-D3(BJ)": 3.11, "r²SCAN-D4": 3.02, "B2GP-PLYP-D3(BJ)": 3.26, "CCSD(T)": 3.27}], "agreement": {"margin": 0.05, "all methods": {"on_each_member's_sign": {"agree": 3, "disagree": 0}, "on_each_pair's_order": {"agree": 3, "disagree": 0}}, "PBE0-D3(BJ) against ωB97M-V": {"on_each_member's_sign": {"agree": 3, "disagree": 0}, "on_each_pair's_order": {"agree": 3, "disagree": 0}, "mean_difference": -0.00333, "mean_absolute_difference_as_percent_of_the_mean_size": 6.8, "mean_absolute_difference_in_changes_between_members_as_percent_of_their_mean_size": 34.9}, "r²SCAN-D4 against ωB97M-V": {"on_each_member's_sign": {"agree": 3, "disagree": 0}, "on_each_pair's_order": {"agree": 3, "disagree": 0}, "mean_difference": -0.0367, "mean_absolute_difference_as_percent_of_the_mean_size": 9.3, "mean_absolute_difference_in_changes_between_members_as_percent_of_their_mean_size": 44.5}, "B2GP-PLYP-D3(BJ) against ωB97M-V": {"on_each_member's_sign": {"agree": 3, "disagree": 0}, "on_each_pair's_order": {"agree": 3, "disagree": 0}, "mean_difference": 0.02, "mean_absolute_difference_as_percent_of_the_mean_size": 4.0, "mean_absolute_difference_in_changes_between_members_as_percent_of_their_mean_size": 19.2}, "CCSD(T) against ωB97M-V": {"on_each_member's_sign": {"agree": 3, "disagree": 0}, "on_each_pair's_order": {"agree": 3, "disagree": 0}, "mean_difference": -0.04, "mean_absolute_difference_as_percent_of_the_mean_size": 3.2, "mean_absolute_difference_in_changes_between_members_as_percent_of_their_mean_size": 12.3}}}, {"quantity": "the threshold at 0 K of dissociative ionisation, in eV", "methods_and_checks": ["A threshold is the least energy that an electron has to bring for the parts at rest, with no barrier or resonance calculated, and a negative one means that the step gives out energy. Single points in PySCF, in a triple-zeta basis with diffuse functions (quadruple zeta for CCSD(T)), on ωB97X-D3(BJ) structures, with a shared spin–orbit shift and, unless the value is vertical, zero-point energy. A member may never have been made. Each ion has the lowest form that any start reached. Other isomers weren't searched for, and may lie lower. The check that follows covers only the members that are marked as within it. On 16 measured thresholds of dissociative ionisation (of halomethanes, three hydrides and three carbonyls), ωB97M-V is off by a mean of 0.25 eV (2.1%), which passes the limit of 3% that was set beforehand, as do its trends."], "members": [{"member": "e⁻ + Si(OtBu) → Si⁺ + OtBu + 2 e⁻", "ωB97M-V": 12.52, "PBE0-D3(BJ)": 12.67, "r²SCAN-D4": 12.75, "B2GP-PLYP-D3(BJ)": 12.64, "CCSD(T)": 12.74}, {"member": "e⁻ + SiMe2(OtBu) → SiMe2⁺ + OtBu + 2 e⁻", "ωB97M-V": 11.41, "PBE0-D3(BJ)": 11.39, "r²SCAN-D4": 11.4, "B2GP-PLYP-D3(BJ)": 11.55, "CCSD(T)": 11.69}, {"member": "e⁻ + SiMe3(OtBu) → SiMe3⁺ + OtBu + 2 e⁻", "ωB97M-V": 11.18, "PBE0-D3(BJ)": 11.01, "r²SCAN-D4": 11.02, "B2GP-PLYP-D3(BJ)": 11.25, "CCSD(T)": 11.41}], "agreement": {"margin": 0.05, "all methods": {"on_each_member's_sign": {"agree": 3, "disagree": 0}, "on_each_pair's_order": {"agree": 3, "disagree": 0}}, "PBE0-D3(BJ) against ωB97M-V": {"on_each_member's_sign": {"agree": 3, "disagree": 0}, "on_each_pair's_order": {"agree": 3, "disagree": 0}, "mean_difference": -0.0133, "mean_absolute_difference_as_percent_of_the_mean_size": 1.0, "mean_absolute_difference_in_changes_between_members_as_percent_of_their_mean_size": 23.9}, "r²SCAN-D4 against ωB97M-V": {"on_each_member's_sign": {"agree": 3, "disagree": 0}, "on_each_pair's_order": {"agree": 3, "disagree": 0}, "mean_difference": 0.02, "mean_absolute_difference_as_percent_of_the_mean_size": 1.1, "mean_absolute_difference_in_changes_between_members_as_percent_of_their_mean_size": 29.1}, "B2GP-PLYP-D3(BJ) against ωB97M-V": {"on_each_member's_sign": {"agree": 3, "disagree": 0}, "on_each_pair's_order": {"agree": 3, "disagree": 0}, "mean_difference": 0.11, "mean_absolute_difference_as_percent_of_the_mean_size": 0.9, "mean_absolute_difference_in_changes_between_members_as_percent_of_their_mean_size": 5.2}, "CCSD(T) against ωB97M-V": {"on_each_member's_sign": {"agree": 3, "disagree": 0}, "on_each_pair's_order": {"agree": 3, "disagree": 0}, "mean_difference": 0.243, "mean_absolute_difference_as_percent_of_the_mean_size": 2.1, "mean_absolute_difference_in_changes_between_members_as_percent_of_their_mean_size": 4.5}}}, {"quantity": "the threshold at 0 K of dissociative attachment, with the electron on what remains, in eV", "methods_and_checks": ["A threshold is the least energy that an electron has to bring for the parts at rest, with no barrier or resonance calculated, and a negative one means that the step gives out energy. Single points in PySCF, in a triple-zeta basis with diffuse functions (quadruple zeta for CCSD(T)), on ωB97X-D3(BJ) structures, with a shared spin–orbit shift and, unless the value is vertical, zero-point energy. A member may never have been made. Each ion has the lowest form that any start reached. Other isomers weren't searched for, and may lie lower. Thresholds of attachment aren't checked against measurements."], "members": [{"member": "e⁻ + Si(OtBu) → Si⁻ + OtBu", "ωB97M-V": 3.34, "PBE0-D3(BJ)": 3.03, "r²SCAN-D4": 2.93, "B2GP-PLYP-D3(BJ)": 3.39, "CCSD(T)": 3.22}, {"member": "e⁻ + SiMe2(OtBu) → SiMe2⁻ + OtBu", "ωB97M-V": 3.34, "PBE0-D3(BJ)": 3.27, "r²SCAN-D4": 3.26, "B2GP-PLYP-D3(BJ)": 3.5, "CCSD(T)": 3.4}, {"member": "e⁻ + SiMe3(OtBu) → SiMe3⁻ + OtBu", "ωB97M-V": 4.21, "PBE0-D3(BJ)": 4.06, "r²SCAN-D4": 4.05, "B2GP-PLYP-D3(BJ)": 4.31, "CCSD(T)": 4.24}], "agreement": {"margin": 0.05, "all methods": {"on_each_member's_sign": {"agree": 3, "disagree": 0}, "on_each_pair's_order": {"agree": 2, "disagree": 0, "too_close_to_tell": 1}}, "PBE0-D3(BJ) against ωB97M-V": {"on_each_member's_sign": {"agree": 3, "disagree": 0}, "on_each_pair's_order": {"agree": 2, "disagree": 0, "too_close_to_tell": 1}, "mean_difference": -0.177, "mean_absolute_difference_as_percent_of_the_mean_size": 4.9, "mean_absolute_difference_in_changes_between_members_as_percent_of_their_mean_size": 27.6}, "r²SCAN-D4 against ωB97M-V": {"on_each_member's_sign": {"agree": 3, "disagree": 0}, "on_each_pair's_order": {"agree": 2, "disagree": 0, "too_close_to_tell": 1}, "mean_difference": -0.217, "mean_absolute_difference_as_percent_of_the_mean_size": 6.0, "mean_absolute_difference_in_changes_between_members_as_percent_of_their_mean_size": 37.9}, "B2GP-PLYP-D3(BJ) against ωB97M-V": {"on_each_member's_sign": {"agree": 3, "disagree": 0}, "on_each_pair's_order": {"agree": 2, "disagree": 0, "too_close_to_tell": 1}, "mean_difference": 0.103, "mean_absolute_difference_as_percent_of_the_mean_size": 2.8, "mean_absolute_difference_in_changes_between_members_as_percent_of_their_mean_size": 12.6}, "CCSD(T) against ωB97M-V": {"on_each_member's_sign": {"agree": 3, "disagree": 0}, "on_each_pair's_order": {"agree": 2, "disagree": 0, "too_close_to_tell": 1}, "mean_difference": -0.01, "mean_absolute_difference_as_percent_of_the_mean_size": 1.9, "mean_absolute_difference_in_changes_between_members_as_percent_of_their_mean_size": 20.7}}}]}